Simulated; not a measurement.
{"formula": "Fe2PtGe", "space_group": "P4/mmm", "property": "magnetic ground state among collinear orders", "method": {"name": "r²SCAN", "program": "dft", "known_error": "On metals of V to Ni other than oxides and halides in our tests, it told rightly whether a magnet has a net moment or is an antiferromagnet in 82 of 96, made strong magnets' net moments 14% too large on average, and gave moments to 13 of 22 that have no magnetic order. Its competing phases and elements may have used any of our builds. Put on one zero, their energies agreed within 0.13 meV per atom in nine of ten, but about one magnetic run in fifty ended in another state."}, "notes": ["The moments are spins alone, and a site's is that within a sphere whose radius is about 0.4 of its atom's shortest bond.", "The values with spin–orbit coupling rest on a further run, with no atom moved and the spins started along c. All the others leave it out.", "Moments that are too large can reverse the polarisation's sign, as they do in iron.", "r²SCAN puts the magnetic metals Cr, Fe and Co too low in energy beside many of their compounds, so one that has been made can seem unstable, most of all where that element is among its competing phases.", "In our tests r²SCAN made most magnetic metals' net moments too large, a few by over half. A weak moment can be several times too large, and even a large one may not be real."], "caution": "Some of these results are doubtful; see the notes after them.", "values": {"magnetic_order": "ferromagnetic", "kind_of_order_is_decided_in_this_method": true, "net_moment_μB_per_formula_unit": 5.77, "magnetisation_T": 1.24, "site_moments_μB": {"Fe": 2.98, "Pt": 0.12, "Ge": -0.08}, "spin_polarisation_at_fermi_level_percent": -31, "with_spin_orbit": {"sizes_of_spin_moments_μB": {"Fe": 2.97}, "net_spin_moment_μB_per_formula_unit": 5.76}, "without_it_on_the_same_k_points": {"sizes_of_spin_moments_μB": {"Fe": 2.98}, "net_spin_moment_μB_per_formula_unit": 5.78}, "list_of_orders": [{"order": "parallel spins", "energy_meV_per_magnetic_atom": 0}, {"order": "spins opposed in none of the Fe–Fe pairs at 2.60 Å, none at 3.68 Å and all at 4.01 Å", "energy_meV_per_magnetic_atom": 6.1}, {"order": "spins opposed in 1/4 of the Fe–Fe pairs at 2.60 Å, half at 3.68 Å and none at 4.01 Å", "energy_meV_per_magnetic_atom": 67}, {"order": "spins opposed in half of the Fe–Fe pairs at 2.60 Å, half at 3.68 Å and none at 4.01 Å", "energy_meV_per_magnetic_atom": 130}, {"order": "spins opposed in all of the Fe–Fe pairs at 2.60 Å, none at 3.68 Å and all at 4.01 Å", "energy_meV_per_magnetic_atom": 403}]}, "structure": {"cell": {"a": 3.687, "c": 4.001}, "sites": [["Fe", "2e", 0, 0.5, 0.5], ["Pt", "1a", 0, 0, 0], ["Ge", "1c", 0.5, 0.5, 0]], "relaxed_in": "r²SCAN", "starting_structure": "a calculated one from the Alexandria database"}, "ground_state": {"method": "r²SCAN", "program": "dft", "energy_above_hull_meV_per_atom": 86}, "notes_on_the_results": {"notes": ["By their coarse meshes of k-points, the list's energies can be several meV off.", "The polarisation is averaged over about 0.1 eV, and is negative since it favours the minority spin.", "This is the lowest state found from 11 collinear starts. The list's distances and energies, per Fe, are from rougher runs with fewer k-points, on the structure relaxed from parallel spins. With the two compared states relaxed and with the full k-points, the best other state lies 6.2 meV per Fe higher. The list leaves out further states, from +187 up."]}}